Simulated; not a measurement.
{"formula": "MgC2O4·2H2O", "space_group": "Fddd", "property": "electronic permittivity and Born charges", "method": {"name": "HSE06 perturbation theory, with the ions held, on the structure from r²SCAN+rVV10", "program": "dft", "known_error": "In our tests of HSE06 on 19 crystals without moments, the electronic permittivity was typically 2% from the measured one, and at worst 35% too low, but no tested crystal was molecular or hydrogen-bonded."}, "notes": ["The indices and the reflectance, at normal incidence, hold well below the gap and above the vibrations, and the polarisability is by Clausius and Mossotti's relation. A single permittivity is a mean over directions, and the single index and the reflectance follow from the mean electronic permittivity. The principal indices are listed lowest first, and the birefringence is their spread.", "Tensors have x along a and y in the plane of a and b, and a Born tensor is that of the atom at its site's listed position, with a row for each direction of the field. An element's sites are numbered in the structure's order.", "The remaining notes are on the crystal's structure and ground state.", "The gap in r²SCAN+rVV10 is typically 20 to 30% too narrow, by our tests."], "caution": "Some of these results are doubtful; see the notes after them.", "values": {"electronic_permittivity": 2.22, "refractive_index": 1.49, "principal_refractive_indices": [1.372, 1.531, 1.561], "birefringence": 0.189, "reflectance_below_the_gap": 0.039, "electronic_polarisability_Å3_per_formula_unit": 8.7, "electronic_permittivity_tensor": [[2.44, 0, 0], [0, 1.88, 0], [0, 0, 2.35]], "born_charges_e": [{"site": "Mg", "mean": 2.08, "tensor": [[2.68, 0, 0], [0, 1.99, 0], [0, 0, 1.57]]}, {"site": "H", "mean": 0.62, "tensor": [[0.41, -0.1, 0.26], [-0.04, 0.38, -0.25], [0.1, -0.32, 1.07]]}, {"site": "C", "mean": 1.5, "tensor": [[2.78, 0.1, 0], [-0.03, 0.43, 0], [0, 0, 1.29]]}, {"site": "O1", "mean": -1.12, "tensor": [[-0.96, 0, -0.26], [0, -0.98, 0], [-0.11, 0, -1.42]]}, {"site": "O2", "mean": -1.33, "tensor": [[-1.99, 0.02, 0.6], [-0.01, -0.6, 0.1], [0.22, 0.08, -1.39]]}]}, "structure": {"origin_choice": 2, "cell": {"a": 5.388, "b": 12.239, "c": 15.294}, "sites": [["Mg", "8a", 0.125, 0.125, 0.125], ["H", "32h", 0.1054, 0.3366, 0.0728], ["C", "16g", 0.125, 0.125, 0.574], ["O", "16f", 0.125, 0.2915, 0.125], ["O", "32h", 0.0828, 0.3723, 0.7872]], "relaxed_in": "r²SCAN+rVV10", "starting_structure": "a measured one from the Crystallography Open Database"}, "ground_state": {"method": "r²SCAN+rVV10", "program": "dft", "energy_above_hull_meV_per_atom": 40, "magnetic_order": "none"}, "notes_on_the_results": {"notes": ["The structure's stability wasn't tested in HSE06. In r²SCAN+rVV10 a vibration at Γ is imaginary, at 67i cm⁻¹."]}, "run_times": {"this_property": ["HSE06 single point (26 atoms, 12 k-points): 11 s on 16 vCPUs (AMD EPYC).", "HSE06 DFPT permittivity and Born charges with their ground state (26 atoms, 12 k-points, further k-points of its own for the field's response): 35 s on 16 vCPUs (AMD EPYC).", "Together these used 12 vCPU-minutes."]}}